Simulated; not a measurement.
{"formula": "CrCuAl2", "space_group": "P4/mmm", "property": "magnetocrystalline anisotropy and orbital moments", "method": {"name": "r²SCAN with spin–orbit coupling, in the projected form, by second variation, summed by tetrahedra", "program": "dft", "known_error": "On 20 ferromagnetic metals in our tests, given their measured structures and orders, it had the measured easy direction for 16 and the anisotropy constant within a factor of two for 10, but another order can reverse its sign. r²SCAN has no unique form for spins that can tilt. On 60 random magnets with small cells, in the DFT code but with smearing, older PAW data and coarser k-meshes, the spin–orbit part in its multicollinear form, which we trust less, differed from the projected form's by a median of 21%, and had the other sign for 6. In the projected form, second variation came within 10% of self-consistent runs for 56 of the 58 of those that had both."}, "notes": ["In the calculated order, spins are opposed in all of the Cr–Cr pairs at 3.29 Å and in none at 4.06 Å. The real crystal's pattern can be another.", "The anisotropy is for 0 K, and includes the dipolar energy. We haven't tested the orbital moments against measurements.", "The remaining notes are on the crystal's structure and ground state.", "r²SCAN puts the magnetic metals Cr, Fe and Co too low in energy beside many of their compounds, so one that has been made can seem unstable, most of all where that element is among its competing phases.", "r²SCAN can give a metal moments that are too large, or that the real one lacks, and can choose the wrong order."], "values": {"anisotropy_constant_MJ_per_m3": 0.093, "anisotropy_energy_meV_per_magnetic_atom": 0.032, "easy_axis": "c", "direction_is_clear_of_the_k_point_error": true, "orbital_moments_μB": {"spins along c": {"Cr": -0.009, "Cu": 0.005}, "spins along a": {"Cr": -0.008, "Cu": 0.006}}}, "structure": {"cell": {"a": 4.059, "c": 3.295}, "sites": [["Cr", "1a", 0, 0, 0], ["Cu", "1c", 0.5, 0.5, 0], ["Al", "2e", 0, 0.5, 0.5]], "relaxed_in": "r²SCAN", "starting_structure": "a calculated one from the Alexandria database"}, "ground_state": {"method": "r²SCAN", "program": "dft", "energy_above_hull_meV_per_atom": 55, "magnetic_order": "antiferromagnetic"}, "notes_on_the_results": {"notes": ["Spin–orbit coupling is added to the collinear state by second variation. In r²SCAN the spin moments within atomic spheres are Cr ±2.79 μB.", "The easy axis is c. Spins at right angles to it, along a, cost 0.0316 meV per magnetic atom more, so K = 0.093 MJ/m³, to within about 0.007 from the k-points and how they are summed.", "In meV per magnetic atom, the energy along a less that along c is made of +0.088 from spin–orbit coupling in second variation with smearing, +0.001 from removing the smearing and −0.057 from the dipolar fields between the atoms (without a sample's shape). Half the change in each element's spin–orbit energy is Cr +0.046, Cu +0.042, Al +0.000. That splits what two elements cause together equally between them, and would add up to the first part if second order were exact.", "Orbital moments are means over a site's atoms, projected on orthogonalised (Löwdin) atomic orbitals, in second variation, and positive where parallel to the atom's spin.", "The dipolar part is summed over the spin density of the run without spin–orbit coupling. It leaves out each atom's field on itself, taking an atom to be all the points that lie nearest to it.", "In its projected form, r²SCAN sees the spin density only along the direction that is being tested, so a tilt of the spins away from that direction has no exchange field.", "The finest k-mesh has 3,456 points. The directions' energies are summed on it by tetrahedra, which have no smearing but converge more slowly with the k-mesh. The density, the spin and orbital moments and the elements' shares have a Gaussian smearing of 0.1 eV. The PAW data and the cutoff, of 528 eV, are the defaults of the DFT code."]}, "run_times": {"this_property": ["r²SCAN single point (8 atoms, 432 k-points, spin-polarised): 16 s on 4 vCPUs (Intel Xeon).", "NumPy and SciPy, dipolar sum over the spin density: 4 s on 4 vCPUs (Intel Xeon).", "r²SCAN single point with force-theorem magnetic anisotropy, continued from the converged state (8 atoms, 432 k-points, 3,456-point k-mesh for the non-self-consistent bands, spin-polarised): 2.0 min on 4 vCPUs (Intel Xeon).", "Together these used 9.4 vCPU-minutes."]}}